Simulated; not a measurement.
{"formula": "BaHgSe2", "space_group": "Pmc2_1", "property": "relaxed structure and ground state", "method": {"name": "PBEsol", "program": "VASP 6.6.1", "in_general": "The crystal is relaxed with density functional theory in VASP, a plane-wave PAW code, using PBEsol, a GGA functional, with spin. DFT starts from a learned potential's guess (PET-MAD or PET-OMat) where that lies near the starting structure, and from the starting structure too where the guess goes far. A few collinear magnetic orders are tried wherever a moment survives, and the relaxation keeps the starting symmetry unless such an order lowers it. All this is at 0 K, for perfectly ordered crystals, without zero-point energy, spin–orbit coupling, a Hubbard U or long-range dispersion forces. VASP gives the energies, forces and stresses, and our own optimiser moves the atoms and the cell, with the stress corrected for the finite cutoff."}, "structure": {"cell": {"a": 4.361, "b": 14.741, "c": 7.536}, "sites": [["Ba", "2a", 0, 0.1012, 0], ["Ba", "2a", 0, 0.3917, 0.3188], ["Hg", "2b", 0.5, 0.143, 0.5116], ["Hg", "2b", 0.5, 0.351, 0.8384], ["Se", "2a", 0, 0.228, 0.6244], ["Se", "2b", 0.5, 0.0163, 0.2743], ["Se", "2b", 0.5, 0.2591, 0.1141], ["Se", "2b", 0.5, 0.4716, 0.6085]], "relaxed_in": "PBEsol", "starting_structure": "a measured one from the Crystallography Open Database", "before_relaxation": {"space_group": "Pmc2_1", "cell": {"a": 4.358, "b": 14.881, "c": 7.59}, "sites": [["Ba", "2a", 0, 0.1017, 0], ["Ba", "2a", 0, 0.3917, 0.322], ["Hg", "2b", 0.5, 0.1423, 0.5058], ["Hg", "2b", 0.5, 0.3504, 0.8371], ["Se", "2a", 0, 0.2247, 0.6183], ["Se", "2b", 0.5, 0.0166, 0.2766], ["Se", "2b", 0.5, 0.2608, 0.1106], ["Se", "2b", 0.5, 0.4703, 0.612]]}}, "values": {"volume_Å3_per_atom": 30.28, "density_g_per_cm3": 6.8, "formation_energy_eV_per_atom": -1.171, "band_gap_eV": 0.83, "least_direct_gap_eV": 0.88, "magnetic_order": "none"}, "measured": ["Measured at 153 K: a = 4.358 Å, b = 14.881 Å and c = 7.590 Å (Li et al., Journal of the American Chemical Society, 2016; COD 4125072). The relaxed volume is 1.6% smaller. In the measured cell, the relaxed fractional coordinates put every atom within 0.07 Å of its measured place."], "notes_on_the_results": {"notes": ["Relaxed BaHgSe₂: space group Pmc2_1, 16 atoms in the primitive cell, 30.28 Å³ per atom, 6.80 g/cm³", "Neighbours: Ba1 has 7 Se at 3.25 to 3.39 Å. Ba2 has 7 Se at 3.30 to 3.37 Å. Hg1 has 4 Se (1 at 2.59, 2 at 2.65 and 1 at 3.07 Å) [HgSe₄, with angles of 84, 99, 110 and 124°; 1 more Se at 3.45 Å]. Hg2 has 5 Se (2 at 2.48, 2 at 3.26 and 1 at 3.31 Å, the nearest two 167° apart). Se1 has 4 Hg (2 at 2.65 and 2 at 3.26 Å, the nearest two 110° apart) and 2 Ba at 3.34 and 3.39 Å. Se2 and Se4 have 2 Hg (1 at 2.48 to 2.59 and 1 at 3.07 to 3.31 Å) and 4 Ba at 3.25 to 3.37 Å. Se3 has 1 Hg at 2.48 Å and 4 Ba (2 at 3.30 and 2 at 3.31 Å). The shortest Hg–Hg distance is 3.93 Å.", "Formation energy: −1.171 eV per atom, from bcc Ba (space group Im-3m), solid Hg (space group R-3m) and trigonal Se (space group P3_121).", "Magnetism: no moments survive from a start with parallel spins.", "Band gap (PBEsol): 0.83 eV, indirect, from a point near k = (0.05, 0, 0) to the zone-boundary point k = (0, 0.5, 0). At their nearest, the two edges' k-points lie 0.22 Å⁻¹ apart. The least direct gap is 0.88 eV, at the zone-boundary point k = (0, 0.5, 0). Here k is in the reciprocal axes of the conventional cell."]}, "run_times": {"this_calculation": ["VASP, PBEsol single point, 2 runs (16 atoms): 77 s (12 k-points, spin-polarised, light settings) and 85 s (40 k-points) on 32 vCPUs (AMD EPYC).", "The learned potential PET-OMat, finite-difference Hessian to precondition DFT's relaxation (16 atoms): 10 s on 4 vCPUs (AMD EPYC).", "VASP, PBEsol relaxation (16 atoms, 12 k-points, 4 steps): 3.5 min on 32 vCPUs (AMD EPYC).", "VASP, PBEsol single point with band energies (16 atoms, 24 k-points, bands at 52 k-points): 3.2 min on 32 vCPUs (AMD EPYC).", "Together these used 5.0 vCPU-hours."]}}